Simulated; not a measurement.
{"material": "amorphous SiO₂/largely crystalline HfO₂ with an oxide layer of 75% Ta and 25% Gd", "family": "dipole layers between amorphous silica and largely crystalline hafnia", "design": {"dopant": "Gd", "codopant": "Ta", "share": 75}, "added_cations_1e14_per_cm2": {"Gd": 1.81, "Ta": 5.44}, "method": "Learned potentials made this structure. NEP89 quenched the two films, and PET-MAD relaxed them, and then, with every mass set to 25 u, melted the middle of the stack at 5000 K, held it at 3200 K for 4.5 ps, cooled it to 1400 K in 9 ps and then to 100 K, and relaxed it. r²SCAN in VASP at 420 eV (PAW, Γ point, dipole correction) then relaxed it for up to 12 steps, towards 0.12 eV/Å. Atoms tagged 0 stayed where the potentials put them, and those tagged 2 moved as one body. A threshold shift is the vacuum step of a blank, which is the same stack with a layer of HfO₂, less this stack's. The learned potential is poor for open 4f shells, so it melted Y in place of Gd, and only the DFT relaxation tells the two apart. There Gd is trivalent, with its 4f electrons held in the core, so their levels are left out of the gap. Our DFT code has no PAW file of Eu, Gd or Yb with 4f in the core, so VASP calculated these cells. The undoped ones are our DFT code's.", "check_against_measurements": "This method missed its check: for six elements, differences between mean shifts were 0.32 V off, where 0.25 was allowed and predicting no change gives 0.44. That supports a large change's direction, and not its size. The other quantities are unchecked. Measured with Gd alone, in other stacks: about −0.35 V from a cap of unknown dose, though +0.11 V without the gate's silicon overlayer (Caraveo-Frescas et al., Applied Physics Letters, 2012).", "limits": "There is no silicon channel, gate metal or fixed charge, and the layer was put at the interface by hand. The potentials have no explicit long-range electrostatics. PET-MAD's energies favour large dipoles more than r²SCAN's do, so it probably exaggerates differences between layers. The slab's free faces can set its gap. The melt's height is fixed by an assumed volume for each oxide, which the added thickness mostly repeats.", "note": "This is one small glass. Its step scatters from glass to glass by 0.6 to 1.2 V, depending on the layer, so only the mean of many is a prediction. A state's shares are of its weight inside VASP's PAW spheres, and another division would give other shares.", "zero_of_the_shifts": "The blank only adds HfO₂ to HfO₂, which should shift nothing, yet its vacuum step lies 0.26 ± 0.05 V from that of the stack with no layer, for an unknown cause. So the zero of these shifts is unsure by about that much, and those from the blank were mostly more negative than the measured ones. This layer's mean shift is negative from the blank and positive from the stack with no layer, so the calculation doesn't show which way it moves a threshold.", "threshold_shift_of_all_cells_V": {"mean": -0.2, "standard_error": 0.069, "cells": 125, "mean_from_the_stack_with_no_layer": 0.067}, "r2SCAN": {"vacuum_step_hafnia_less_silica_eV": -0.901, "slab_gap_eV": 3.901, "highest_filled_state_shares": {"Si": 0.0, "O": 0.96, "Hf": 0.0, "Ta": 0.01, "Gd": 0.02}, "lowest_empty_state_shares": {"Si": 0.0, "O": 0.09, "Hf": 0.1, "Ta": 0.79, "Gd": 0.01}, "threshold_shift_V": -0.503, "largest_force_left_eV_per_angstrom": 0.075, "dopants": {"Gd": {"effective_coordination_number": 4.83, "oxygen_bond_angstrom": 2.254, "share_of_its_oxygens_on_Si": 0.58, "share_of_its_oxygens_on_Hf": 0.17}, "Ta": {"effective_coordination_number": 4.67, "oxygen_bond_angstrom": 1.921, "share_of_its_oxygens_on_Si": 0.09, "share_of_its_oxygens_on_Hf": 0.52}}, "Si_O_Si_bridges": 45, "oxygens_on_one_Si": 6, "O_O_bonds": 0}, "structure_from_the_learned_potentials": {"cell_angstrom": [10.5, 10.5, 29.0], "elements": "Si O Si O O Si Si O Si O O O O Si O Si O O O O Si O Si O O Si Si Si O O O O Si O O Si O O O Si O O O Si O Si O O O O O O O Si Si O O O O O O O Si Si Si O Si O O Si O O O Hf O O O Hf Hf O Hf O O O O O O O O O O Hf O O O Hf O O O Hf O O O O O Hf O O O Hf O Hf O Hf Hf O Hf O O O O O Hf Hf O Hf Hf O O O Hf O Hf Hf O O Hf O O O Hf O Hf Hf Ta Ta O O Ta Ta O O O O O O O O O O Ta Ta Gd O O O O O Gd O", "tags": "00001100011011111111101000011110101011010100110101001100111000000000110012211121221212212221111111212211222122122122121112221111221221122122211111111111111111111111111111", "positions_angstrom": [[4.75, 7.036, 8.389], [2.42, 5.132, 5.643], [0.911, 1.338, 5.908], [9.968, 1.146, 5.139], [8.537, 0.473, 11.658], [7.218, 5.566, 9.082], [4.015, 5.354, 6.021], [6.361, 6.863, 8.599], [9.177, 10.267, 5.572], [10.168, 7.274, 9.383], [4.55, 2.31, 10.835], [8.077, 5.046, 7.742], [9.444, 6.813, 15.178], [3.577, 1.19, 10.048], [6.104, 4.504, 9.723], [0.661, 8.674, 12.347], [3.494, 4.448, 9.746], [9.812, 8.018, 11.713], [4.27, 0.898, 8.657], [1.87, 8.981, 9.248], [2.089, 4.83, 9.029], [4.184, 5.686, 7.63], [2.979, 8.711, 10.421], [8.884, 2.545, 7.854], [4.571, 6.675, 5.233], [6.017, 2.934, 5.996], [1.333, 4.062, 6.237], [7.213, 1.374, 11.313], [2.116, 8.167, 11.691], [5.98, 3.835, 16.134], [3.599, 10.239, 10.881], [9.097, 10.41, 7.212], [1.326, 3.012, 11.032], [2.568, 8.235, 5.252], [2.226, 3.473, 12.272], [8.727, 3.839, 6.88], [0.584, 10.263, 11.894], [6.733, 1.032, 9.729], [7.56, 3.459, 5.791], [9.578, 6.659, 10.816], [10.188, 4.301, 6.243], [7.492, 2.922, 11.482], [1.618, 2.688, 5.402], [0.97, 7.788, 8.605], [1.892, 6.399, 8.71], [10.032, 0.752, 11.195], [4.386, 8.223, 7.329], [10.468, 2.31, 11.6], [6.209, 0.022, 7.248], [9.938, 0.682, 9.59], [0.701, 8.116, 7.07], [10.209, 9.089, 5.052], [2.101, 1.81, 10.203], [3.417, 4.226, 13.097], [6.171, 10.5, 5.618], [0.667, 1.459, 7.508], [8.106, 6.135, 10.294], [4.643, 4.582, 12.062], [4.106, 7.663, 9.819], [5.818, 1.536, 5.156], [7.659, 10.104, 5.042], [1.819, 3.884, 7.758], [4.148, 8.184, 5.706], [5.887, 1.155, 8.357], [1.2, 8.951, 5.766], [4.926, 4.071, 5.603], [9.696, 1.158, 8.098], [5.078, 9.391, 5.116], [10.042, 5.466, 11.754], [4.813, 3.994, 10.564], [1.77, 10.483, 5.778], [5.759, 2.565, 7.566], [4.127, 9.595, 18.358], [4.35, 2.476, 23.534], [0.35, 9.48, 21.946], [6.678, 4.316, 20.359], [5.032, 6.235, 15.3], [5.438, 9.527, 19.874], [7.016, 7.726, 22.431], [8.474, 4.826, 16.761], [4.353, 5.974, 23.533], [3.207, 0.726, 23.956], [9.234, 8.691, 17.171], [5.649, 7.724, 23.903], [1.439, 7.364, 19.844], [0.352, 5.978, 21.945], [5.6, 9.478, 21.947], [10.405, 4.165, 14.698], [0.397, 4.226, 23.9], [8.126, 2.476, 22.142], [8.129, 5.976, 22.14], [2.679, 4.162, 18.392], [0.721, 5.054, 17.891], [2.935, 10.132, 14.032], [1.654, 0.854, 20.299], [5.256, 6.068, 19.907], [3.4, 6.148, 17.87], [9.477, 3.941, 19.802], [8.456, 4.226, 23.953], [0.209, 5.79, 19.779], [5.598, 2.477, 21.947], [3.208, 7.727, 23.955], [4.302, 0.858, 20.075], [6.835, 9.521, 18.356], [0.347, 2.475, 21.943], [9.602, 2.475, 23.53], [3.206, 4.227, 23.958], [7.164, 7.307, 16.278], [5.648, 4.225, 23.903], [9.605, 9.475, 23.534], [6.791, 0.757, 20.245], [9.601, 5.975, 23.531], [0.4, 0.727, 23.902], [7.909, 4.463, 18.712], [1.765, 4.226, 22.43], [2.878, 9.477, 22.143], [2.826, 0.758, 18.605], [5.601, 5.976, 21.946], [1.338, 6.451, 15.862], [6.713, 7.73, 20.216], [6.429, 5.907, 18.281], [8.459, 0.728, 23.958], [4.352, 9.476, 23.532], [7.015, 0.726, 22.432], [8.326, 2.157, 14.041], [7.834, 0.79, 18.358], [7.697, 7.71, 18.115], [7.796, 0.867, 16.372], [2.876, 2.477, 22.145], [2.879, 5.975, 22.143], [5.414, 2.546, 19.847], [5.648, 0.728, 23.905], [1.765, 0.725, 22.428], [2.781, 8.043, 18.451], [1.554, 4.232, 20.251], [8.127, 9.476, 22.15], [1.767, 7.726, 22.429], [8.262, 9.563, 14.358], [8.458, 7.723, 23.957], [0.399, 7.727, 23.901], [7.014, 4.226, 22.429], [9.573, 1.065, 19.054], [4.467, 2.62, 16.023], [0.321, 2.331, 19.842], [2.237, 9.861, 15.729], [10.296, 5.342, 16.027], [4.155, 7.747, 19.986], [5.465, 1.107, 14.97], [9.623, 8.716, 15.315], [3.209, 6.134, 15.759], [0.384, 10.167, 15.649], [0.982, 4.224, 10.05], [3.056, 0.939, 16.393], [0.612, 8.444, 13.931], [3.108, 8.161, 16.199], [4.189, 4.317, 19.811], [6.968, 2.625, 18.455], [1.728, 9.68, 17.849], [6.288, 0.715, 12.522], [3.92, 2.982, 14.035], [6.783, 5.537, 15.638], [7.353, 0.779, 14.575], [8.876, 4.005, 12.848], [7.44, 5.231, 13.993], [1.578, 2.443, 18.263], [2.929, 5.484, 13.937], [8.948, 6.38, 19.038], [4.167, 2.49, 18.1], [4.236, 0.987, 13.079], [3.12, 4.21, 16.331]]}, "structure_after_r2SCAN": {"cell_angstrom": [10.5, 10.5, 29.0], "elements": "Si O Si O O Si Si O Si O O O O Si O Si O O O O Si O Si O O Si Si Si O O O O Si O O Si O O O Si O O O Si O Si O O O O O O O Si Si O O O O O O O Si Si Si O Si O O Si O O O Hf O O O Hf Hf O Hf O O O O O O O O O O Hf O O O Hf O O O Hf O O O O O Hf O O O Hf O Hf O Hf Hf O Hf O O O O O Hf Hf O Hf Hf O O O Hf O Hf Hf O O Hf O O O Hf O Hf Hf Ta Ta O O Ta Ta O O O O O O O O O O Ta Ta Gd O O O O O Gd O", "tags": "00001100011011111111101000011110101011010100110101001100111000000000110012211121221212212221111111212211222122122122121112221111221221122122211111111111111111111111111111", "positions_angstrom": [[4.75, 7.036, 8.389], [2.42, 5.132, 5.643], [0.911, 1.338, 5.908], [9.968, 1.146, 5.139], [8.541, 0.48, 11.649], [7.213, 5.559, 9.074], [4.015, 5.354, 6.021], [6.361, 6.863, 8.599], [9.177, 10.267, 5.572], [10.153, 7.254, 9.337], [4.56, 2.319, 10.832], [8.077, 5.046, 7.742], [9.427, 6.744, 15.075], [3.583, 1.194, 10.056], [6.098, 4.501, 9.708], [0.629, 8.686, 12.285], [3.491, 4.449, 9.744], [9.77, 8.091, 11.608], [4.271, 0.901, 8.66], [1.866, 8.989, 9.235], [2.088, 4.83, 9.031], [4.184, 5.686, 7.63], [2.976, 8.715, 10.41], [8.884, 2.545, 7.854], [4.571, 6.675, 5.233], [6.017, 2.934, 5.996], [1.333, 4.062, 6.237], [7.212, 1.379, 11.318], [2.081, 8.16, 11.653], [5.984, 3.952, 16.155], [3.598, 10.231, 10.867], [9.097, 10.41, 7.212], [1.334, 3.026, 11.042], [2.568, 8.235, 5.252], [2.234, 3.508, 12.277], [8.727, 3.839, 6.88], [0.595, 10.287, 11.887], [6.728, 1.035, 9.734], [7.56, 3.459, 5.791], [9.567, 6.685, 10.784], [10.188, 4.301, 6.243], [7.495, 2.932, 11.477], [1.618, 2.688, 5.402], [0.97, 7.788, 8.605], [1.895, 6.401, 8.714], [10.033, 0.773, 11.195], [4.386, 8.223, 7.329], [10.476, 2.323, 11.608], [6.209, 0.022, 7.248], [9.94, 0.694, 9.591], [0.701, 8.116, 7.07], [10.209, 9.089, 5.052], [2.114, 1.822, 10.226], [3.426, 4.262, 13.103], [6.171, 10.5, 5.618], [0.667, 1.459, 7.508], [8.107, 6.113, 10.288], [4.644, 4.603, 12.054], [4.099, 7.662, 9.812], [5.818, 1.536, 5.156], [7.659, 10.104, 5.042], [1.819, 3.884, 7.758], [4.148, 8.184, 5.706], [5.887, 1.155, 8.357], [1.2, 8.951, 5.766], [4.926, 4.071, 5.603], [9.696, 1.158, 8.098], [5.078, 9.391, 5.116], [10.085, 5.535, 11.75], [4.813, 3.996, 10.56], [1.77, 10.483, 5.778], [5.759, 2.565, 7.566], [4.218, 9.726, 18.36], [4.43, 2.604, 23.513], [0.429, 9.607, 21.924], [6.768, 4.446, 20.346], [5.062, 6.385, 15.332], [5.543, 9.64, 19.856], [7.096, 7.854, 22.41], [8.517, 4.9, 16.769], [4.432, 6.102, 23.512], [3.286, 0.854, 23.934], [9.414, 8.585, 17.159], [5.728, 7.852, 23.882], [1.523, 7.468, 19.83], [0.432, 6.106, 21.924], [5.68, 9.606, 21.926], [10.463, 4.132, 14.736], [0.477, 4.353, 23.879], [8.206, 2.604, 22.121], [8.208, 6.104, 22.119], [2.766, 4.278, 18.413], [0.789, 5.165, 17.889], [2.975, 10.095, 14.107], [1.742, 0.992, 20.293], [5.365, 6.182, 19.901], [3.426, 6.241, 17.876], [9.579, 4.058, 19.784], [8.536, 4.354, 23.932], [0.283, 5.905, 19.775], [5.677, 2.605, 21.926], [3.288, 7.855, 23.934], [4.408, 0.981, 20.065], [6.988, 9.623, 18.386], [0.426, 2.603, 21.921], [9.681, 2.603, 23.509], [3.285, 4.354, 23.937], [7.244, 7.432, 16.268], [5.727, 4.353, 23.882], [9.684, 9.603, 23.512], [6.878, 0.885, 20.239], [9.681, 6.103, 23.509], [0.48, 0.855, 23.881], [8.0, 4.574, 18.725], [1.844, 4.354, 22.408], [2.958, 9.605, 22.122], [2.923, 0.892, 18.628], [5.68, 6.103, 21.925], [1.351, 6.555, 15.8], [6.798, 7.831, 20.21], [6.523, 6.016, 18.26], [8.538, 0.856, 23.936], [4.432, 9.604, 23.511], [7.094, 0.854, 22.411], [8.368, 2.169, 14.029], [7.914, 0.93, 18.381], [7.804, 7.802, 18.104], [7.857, 0.923, 16.403], [2.955, 2.605, 22.123], [2.959, 6.103, 22.122], [5.5, 2.672, 19.839], [5.728, 0.856, 23.883], [1.844, 0.853, 22.407], [2.872, 8.154, 18.47], [1.644, 4.364, 20.241], [8.206, 9.604, 22.128], [1.846, 7.854, 22.408], [8.263, 9.577, 14.388], [8.537, 7.851, 23.936], [0.479, 7.855, 23.88], [7.094, 4.354, 22.408], [9.66, 1.228, 19.022], [4.497, 2.712, 16.035], [0.414, 2.464, 19.833], [2.271, 9.948, 15.827], [10.353, 5.37, 16.015], [4.266, 7.855, 19.952], [5.505, 1.199, 15.007], [9.645, 8.654, 15.262], [3.23, 6.207, 15.767], [0.423, 10.123, 15.605], [0.973, 4.223, 10.046], [3.082, 1.077, 16.414], [0.542, 8.401, 13.848], [3.125, 8.232, 16.276], [4.291, 4.441, 19.802], [7.048, 2.748, 18.451], [1.813, 9.806, 17.902], [6.3, 0.732, 12.538], [3.921, 3.033, 14.062], [6.804, 5.64, 15.657], [7.389, 0.809, 14.606], [8.874, 4.062, 12.856], [7.384, 5.255, 13.989], [1.672, 2.572, 18.279], [2.975, 5.54, 13.937], [9.015, 6.466, 19.063], [4.249, 2.611, 18.108], [4.231, 0.997, 13.124], [3.162, 4.301, 16.344]]}, "run_times": ["melt and quench of 2 cells with the learned potential PET-MAD, 64 runs (170 atoms): 2,797 to 6,468 s each on 4 vCPUs (AMD EPYC, Intel Xeon).", "r²SCAN relaxation in VASP, 127 runs (170 atoms): 1,144 to 11,300 s each on 16 vCPUs (AMD EPYC, Intel Xeon).", "HSE06 single point in VASP, 4 runs (170 atoms): 1,618 to 2,633 s each on 16 vCPUs (AMD EPYC)."]}